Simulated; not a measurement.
{"formula": "BaCa(CO3)2", "space_group": "P321", "property": "point defect", "of": {"defect": "Ca on Ba's site"}, "method": {"name": "HSE06 supercell at one k-point, with the atoms held where r²SCAN left them after a search in PBEsol, and corrected for its size", "program": "VASP 6.6.1, with our DFT code for the band gap and the permittivities, and pydefect 0.10.1 for the correction", "known_error": "This sort of defect wasn't checked systematically, but donors' levels deeper than 0.1 eV were 0.3 eV from measured ones on average, and anion vacancies' 0.5 eV; it binds localised holes less deeply than our study in r²SCAN, by up to 2 eV in the widest gaps."}, "notes": ["Charges from +2 to −4 were calculated, in a supercell of 90 atoms whose images lie 10.6 Å apart. There, at one mean-value k-point, away from Γ, VASP relaxed 24 defect structures with PBEsol, and then, with r²SCAN, the best at each charge that the defect held. A relaxation stops, often at its first step in the second functional, once it is predicted to gain under 4 meV more in the first or 8 meV in the second, and that gain is counted. One that runs out of steps may have up to 50 meV left. The size correction (after Kumagai and Oba) uses a static permittivity of 7.0 to 7.9 by axis.", "VASP then ran HSE06 on six of the defect's structures and on the perfect cell, with the atoms held. Those are the states that were stable in r²SCAN or might become so, and the hybrid hasn't tested any other charge. The valence-band top is the perfect cell's highest level, moved by r²SCAN's step from its k-point to the true top, and the gap of 6.1 eV is HSE06's by our DFT code.", "An electron that might trap itself beside it wasn't sought.", "The remaining notes are on the crystal's structure and ground state.", "The gap in r²SCAN is typically 20 to 30% too narrow, by our tests."], "caution": "Some of these results are doubtful; see the notes after them.", "values": {"stable_charges": null, "transition_levels": null}, "structure": {"cell": {"a": 8.69, "c": 6.125}, "sites": [["Ba", "3e", 0.3122, 0, 0], ["Ca", "3f", 0.6387, 0, 0.5], ["C", "2c", 0, 0, 0.2656], ["C", "2d", "1/3", "2/3", 0.1833], ["C", "2d", "1/3", "2/3", 0.6439], ["O", "6g", 0.0051, 0.8547, 0.2593], ["O", "6g", 0.1791, 0.6539, 0.1807], ["O", "6g", 0.1902, 0.5139, 0.6401]], "relaxed_in": "r²SCAN", "starting_structure": "a measured one from the Crystallography Open Database"}, "ground_state": {"method": "r²SCAN", "program": "our DFT code", "energy_above_hull_meV_per_atom": 0, "magnetic_order": "none"}, "notes_on_the_results": {"notes": ["Its levels in HSE06 aren't settled, since the study in r²SCAN, with self-interaction taken out, traps a hole on it, and the hybrid binds it less than that study does, and by under 0.6 eV if at all, on a structure from that study.", "Counting from the valence-band top, the study from r²SCAN's energies, in the same gap, has (+1/0) at 1.11 eV; (0/−2) at 4.42 eV; (−2/−4) at 4.95 eV. That study's energy at a charge of +1 isn't plain r²SCAN's, whose self-interaction tends to spread a carrier. The trapped hole's energy is taken from its orbital, as calculated in the same structure without that carrier. Not all of that study's levels are settled.", "These further numbers aren't settled. By HSE06's own states, at +1, 0, −1, −2, −3 and −4, (+1/0) lies 0.08 eV above the valence-band top, (0/−2) lies 1.61 eV below the conduction-band bottom and (−2/−4) lies 1.09 eV below the conduction-band bottom.", "Another form of this crystal is 3 meV per atom lower, so this one may be unstable to a distortion that this supercell can't hold."]}, "run_times": {"this_property": ["Our DFT code, r²SCAN single point (30 atoms, 36 k-points): 22 s on 4 vCPUs (AMD EPYC).", "Our DFT code, HSE06 single point (30 atoms, 18 k-points): 71 s on 16 vCPUs (AMD EPYC).", "Our DFT code, r²SCAN single point with band energies (30 atoms, 60 k-points, bands at 4 k-points): 23 s on 4 vCPUs (AMD EPYC).", "Our DFT code, r²SCAN DFPT Γ-point phonons, permittivity and Born charges with their ground state (30 atoms, 36 k-points, further k-points of its own for the field's response): 93 s on 16 vCPUs (AMD EPYC).", "pydefect, finite-size charge corrections, 40 runs: 2 to 5 s each on 4 vCPUs, summing to 94 s.", "Its runs, timed or not, include those on the perfect crystal, and the semilocal search for the defect's structures."]}}